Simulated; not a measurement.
{"formula": "BaTiTeO6", "space_group": "P312", "property": "elastic stiffness", "method": {"name": "r²SCAN, from the stresses under strains of about 1% with the atoms relaxed, at 0 K", "program": "dft", "known_error": "In our tests of r²SCAN on semiconductors and insulators without moments, the bulk modulus was typically 6% from the measured one (167 crystals), and the shear modulus 4%, mostly too high (57)."}, "notes": ["The constants are the independent ones, in Voigt's notation, with x along a and y in the plane of a and b.", "The first three moduli are a polycrystal's, as Hill's means of Reuss's and Voigt's bounds, and they give the sound speeds and the Debye temperature. The hydrostatic bulk modulus is a single crystal's, in the limit of zero pressure. The minimum conductivity is Cahill's estimate of what vibrations alone would carry in the same solid fully disordered, at high temperature, and isn't the crystal's.", "An elastically stable crystal can still have unstable vibrations.", "The values leave out spin–orbit coupling.", "The remaining notes are on the crystal's structure and ground state.", "The gap in r²SCAN is typically 20 to 30% too narrow, by our tests."], "structure": {"cell": {"a": 5.233, "c": 5.748}, "sites": [["Ba", "1a", 0, 0, 0], ["Ti", "1d", "1/3", "2/3", 0.5], ["Te", "1f", "2/3", "1/3", 0.5], ["O", "6l", 0.3937, 0.0057, 0.6904]], "relaxed_in": "r²SCAN", "starting_structure": "a calculated one, made by putting other elements into a structure from the Materials Project or the Crystallography Open Database and relaxing it with the learned potential PET-OMat"}, "values": {"bulk_modulus_GPa": 97.3, "shear_modulus_GPa": 41.2, "young_modulus_GPa": 108, "poisson_ratio": 0.31, "elastically_stable": true, "elastic_constants_GPa": {"C11": 209, "C12": 105, "C13": 52.1, "C33": 110, "C44": 35.2, "C15": -17.8}, "density_g_per_cm3": 4.98, "hydrostatic_bulk_modulus_GPa": 89.5, "bulk_modulus_bounds_GPa": [89.5, 105], "shear_modulus_bounds_GPa": [36.6, 45.8], "universal_anisotropy_index": 1.4, "bulk_over_shear_modulus": 2.36, "young_moduli_along_x_y_z_GPa": [130, 130, 93.1], "linear_compressibilities_along_x_y_z_per_TPa": [2.0, 2.0, 7.17], "longitudinal_sound_speed_km_per_s": 5.53, "transverse_sound_speed_km_per_s": 2.88, "mean_sound_speed_km_per_s": 3.22, "debye_temperature_K": 387, "minimum_lattice_thermal_conductivity_W_per_m_K": 1.0}, "ground_state": {"method": "r²SCAN", "program": "dft", "energy_above_hull_meV_per_atom": 0, "magnetic_order": "none"}, "run_times": {"this_property": ["r²SCAN relaxation in a fixed cell for the elastic constants, 5 runs (9 atoms, 150 k-points): from 5 s (1 step) to 42 s (6 steps) on 4 vCPUs, summing to 2.7 min."]}}